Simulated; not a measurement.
{"formula": "YZnInTe3", "space_group": "Pnma", "property": "electric field gradients and quadrupole couplings", "method": {"name": "r²SCAN+rVV10", "program": "dft", "known_error": "In our tests on 74 crystals, 83 quadrupole couplings of various elements lay typically 10% from the measured ones, and within 25% four times in five, though small ones can be far off."}, "notes": ["The gradients are for atoms at rest. Vzz is the tensor's principal value of largest size. A coupling is the size of eQVzz/h, for the isotope's tabulated quadrupole moment Q (Stone, IAEA, INDC(NDS)-0833, 2021). A site's number counts its element's sites in the structure's order.", "Spin–orbit coupling is left out, which can move the gradients at and beside In and Te. In our tests it moved some heavy elements' by next to nothing, and Bi's in Bi₂Se₃ by over half.", "The remaining notes are on the crystal's structure and ground state.", "Without spin–orbit coupling, a narrow gap in r²SCAN+rVV10 of a compound of Sb, Te, Hg or Tl can be too wide as well as too narrow."], "values": {"sites": {"Y": {"Vzz_1e21_V_per_m2": 2.77, "asymmetry": 0.47}, "Zn": {"Vzz_1e21_V_per_m2": -1.82, "asymmetry": 0.72, "isotope": "67Zn", "quadrupole_coupling_size_MHz": 5.38, "highest_NQR_line_MHz": 1.49}, "In": {"Vzz_1e21_V_per_m2": -1.68, "asymmetry": 0.61, "Vzz_axis": "along b", "isotope": "115In", "quadrupole_coupling_size_MHz": 31.3, "highest_NQR_line_MHz": 5.05}, "Te1": {"Vzz_1e21_V_per_m2": 18.2, "asymmetry": 0.19}, "Te2": {"Vzz_1e21_V_per_m2": -18.0, "asymmetry": 0.7}, "Te3": {"Vzz_1e21_V_per_m2": 19.5, "asymmetry": 0.19}}}, "structure": {"cell": {"a": 11.464, "b": 4.308, "c": 14.998}, "sites": [["Y", "4c", 0.0162, 0.25, 0.2458], ["Zn", "4c", 0.2376, 0.25, 0.7157], ["In", "4c", 0.2739, 0.25, 0.0056], ["Te", "4c", 0.0469, 0.25, 0.6156], ["Te", "4c", 0.264, 0.25, 0.3264], ["Te", "4c", 0.4202, 0.25, 0.6086]], "relaxed_in": "r²SCAN+rVV10", "starting_structure": "a calculated one from the Open Quantum Materials Database"}, "ground_state": {"method": "r²SCAN+rVV10", "program": "dft", "energy_above_hull_meV_per_atom": 36, "magnetic_order": "none"}, "notes_on_the_results": {"notes": ["By Löwdin's projections, In's p orbital along the axis of Vzz holds 0.38 electrons, and the two across it 0.36 each on average. These counts move charge from anions to cations, so they compare only between sites with like neighbours, and to about 0.03 electron. In our tests an imbalance of under 0.2 electron followed the gradient poorly."]}, "run_times": {"this_property": ["r²SCAN+rVV10 single point with electric field gradients (24 atoms, 60 k-points): 17 s on 16 vCPUs (AMD EPYC).", "r²SCAN+rVV10 single point (24 atoms, 60 k-points): 41 s on 16 vCPUs (AMD EPYC).", "Together these used 15 vCPU-minutes."]}}